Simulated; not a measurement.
{"material": "amorphous Al₀.₅B₀.₅O₀.₃₃N₀.₇₈ on GaN", "family": "amorphous insulators on GaN and silicon carbide", "design": {"channel": "GaN", "host": "Al", "guest": "B", "share": 0.5, "nitrogen": 0.7}, "what": "band alignment of amorphous Al₀.₅B₀.₅O₀.₃₃N₀.₇₈ on GaN(0001)", "method": "The line-up is the mean of 10 stacks in r²SCAN, and the insulator's edges are the median of 6 vibrating cells in dielectric-dependent PBE0. All were quenched with the learned potential PET-MAD. The channel's edges are HSE06's, with spin–orbit coupling. The code is our DFT code, but for the channel's lattice and spin–orbit shift and the permittivity, which are VASP's. The interfaces are abrupt, with no interlayer. A stack has a gap if r²SCAN gives it over 0.3 eV at its one k-point. The others are averaged in, and the barriers are unsound if they are the majority. The optical permittivity is from r²SCAN in VASP.", "check_against_measurements": {"summary": "Barriers for holes were compared with 18 photoemission values from three groups, mostly of simple oxides on GaN. A change of insulator within one group's values was 0.63 eV off, against 1.03 eV for predicting no change, but among the metal oxides alone it was hardly better than predicting no change. Barriers for electrons failed the same check (1.6 eV off, no better than no change), and oxynitrides, the interface's own dipole and the other properties are unchecked.", "properties": {"barrier for holes": {"bar": "missed, with an error in a change of 0.63 eV, where 0.5 was allowed and predicting no change gives 1.03", "least_change_taken_as_resolved": "0.65 eV"}}, "failed": {"barrier for electrons": "an error in a change of 1.63 eV, against a bar of 0.50 and 1.60 for predicting no change"}}, "known_limit": "Against 12 measured cases on GaN and SiC, ten of this method's conduction edges were within about 0.8 eV, as often high as low. MgO's was about 3 eV too low, and that of an oxide of Al and Ti 1.5 eV too high. So a change in the barrier for electrons between insulators was no better than predicting none.", "caveats": ["By our own rule, a cell is partly crystallised if its cations' strongest Bragg peak is over half a perfect crystal's. Glassy ones have 0.15 to 0.4 of it, and some lie between.", "The hybrid's gaps of these glasses can miss those of real films by about 2 eV either way. Silica's is 9.9 eV against a measured 8.9 (Afanas'ev and Stesmans, 2000), and MgO's barriers on GaN are 2.3 eV for holes and 0.1 for electrons, against a measured 1.2 and 2.8 (Supardan and colleagues, 2019)."], "percent_of_stacks_with_a_gap": 50.0, "channel_gap_ev": 3.154, "values": {"electron_barrier_ev": 2.572, "hole_barrier_ev": -0.454, "insulator_gap_ev": 5.272, "density_g_cm3": 2.506, "optical_permittivity": 3.417}, "standard_errors_of_sampling": {"electron_barrier_ev": 0.129, "hole_barrier_ev": 0.144, "insulator_gap_ev": 0.121, "density_g_cm3": 0.064, "optical_permittivity": 0.088}, "partly_crystallised_but_counted_with_the_rest": {"stacks": "0 of 10", "cells_of_the_glass": "0 of 6"}, "definitions": "The barrier for holes is the channel's valence edge less the insulator's, and that for electrons is the insulator's conduction edge less the channel's. By our own rule, the glass's valence edge passes over one filled level for every 20 anions, which in oxides usually puts it 0.2 to 0.7 eV under the highest, and with nitrogen can put it further. Its conduction edge passes over up to as many empty levels that are spread over fewer than ten atoms.", "run_times": ["r²SCAN and HSE06 on the channel's crystal in our DFT code (4 atoms): 11 s on 16 vCPUs (Intel Xeon).", "melt, quench and vibrations of the glass with PET-MAD, 6 runs (139 atoms): 1,760 to 4,435 s each on 4 vCPUs (AMD EPYC, Intel Xeon).", "r²SCAN relaxation of the glass in our DFT code, 6 runs (139 atoms): 171 to 433 s each on 16 vCPUs (AMD EPYC, Intel Xeon).", "levels of the glass in our DFT code, once with HSE06 and twice with dielectric-dependent PBE0, 6 runs (139 atoms): 123 to 656 s each on 16 vCPUs (AMD EPYC, Intel Xeon).", "melt and quench of the insulator on the channel with PET-MAD, 10 runs (331 atoms): 2,403 to 5,247 s each on 16 vCPUs (AMD EPYC).", "r²SCAN relaxation of the stack in our DFT code, 10 runs (421 atoms): 452 to 1,083 s each on 16 vCPUs (AMD EPYC, Intel Xeon)."]}